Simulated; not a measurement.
{"material": "amorphous Y₀.₆Ti₀.₄O₁.₇ on monolayer MoS₂", "family": "amorphous insulators on monolayer channels", "design": {"channel": "MoS2", "host": "Y", "guest": "Ti", "share": 0.4, "nitrogen": 0}, "what": "one periodic stack of amorphous Y₀.₆Ti₀.₄O₁.₇ and monolayer MoS₂, with two interfaces", "formula": "Mo12Ti16Y24H8O72S24", "method": "A stack is periodic, with one perfect trigonal prismatic sheet of 12 formula units between the two faces of a film of the insulator. The film was melted and quenched alone by the learned potential PET-MAD, with every mass set to 25 u, and four hydrogens on each face, which extra anions balance (two H₂O in an oxide). Restraints kept it within 21 Å, the anions apart, and each hydrogen on an anion near its face. That potential, with D3's dispersion, laid the sheet on the film and set the stack's height. Then r²SCAN+rVV10 relaxed its atoms for up to about eight steps at Γ, and r²SCAN at one other k-point lined up the sheet and the film's middle by the potentials at their atoms. The insulator's edges are medians over 6 cells of the glass alone, which PET-MAD quenched and r²SCAN relaxed. They are from PBE0 with 1/ε∞ of exact exchange, in one snapshot of PET-MAD's zero-point and 300 K vibrations. The sheet is cut from the 2H crystal, as r²SCAN+rVV10 relaxes that. Its edges are the free sheet's in HSE06, each moved as spin–orbit coupling moves r²SCAN's. The code is our DFT code, but for the crystal, the spin–orbit shifts and the glass's ε∞, which are VASP's.", "check_against_measurements": {"summary": "This method failed its check, against 20 barriers for holes by photoemission on MoS₂ and WS₂ of one or more layers. A change of insulator was 1.31 eV off (root mean square), where 0.5 was allowed and predicting no change gives 1.28. The values were 1.0 eV off, and the worst, one each of TiO₂ and ZnO, 2.5 eV. Three changes of channel on silica were 0.95 eV off, against 0.57. Six conduction edges by internal photoemission were from 0.4 eV too low to 1.4 eV too high. These figures are from before hydrogen was tethered to the anions in the melt. The channel's gap, which the barrier for electrons subtracts, is unchecked, as are the density, the permittivity and the bonds.", "properties": {}}, "caveats": ["The barriers rest on the dipoles of the film's faces, which the potential and the assumed amount of hydrogen set, and the standard errors leave that out. The potential feels no long-range field, and nothing keeps a film unpolarised. So a stack's barriers are for the film's middle, between faces whose own can differ by 2 eV. An insulator that is grown on a sheet may meet it quite differently, and its screening of the sheet's gap isn't included.", "A stack has a gap if r²SCAN gives it over 0.3 eV at its one k-point. The others are averaged in, and the mean is unsound if they are the majority.", "By our own rule, a cell is partly crystallised if its cations' strongest Bragg peak is over half a perfect crystal's. Glassy ones have 0.15 to 0.4 of it, and some lie between.", "The hybrid's gaps of these glasses can miss those of real films by about 2 eV either way. Silica's is 9.9 eV against a measured 8.9 (Afanas'ev and Stesmans, 2000).", "The quick quench leaves defects in some films, such as molecules of water, or silicon with under four anions."], "this_stack": {"electron_barrier_ev": 2.051, "hole_barrier_ev": 1.332, "r2scan_gap_at_one_k_point_ev": 2.111}, "mean_of_all_stacks": {"electron_barrier_ev": 2.565, "hole_barrier_ev": 0.818, "percent_with_a_gap": 100.0}, "partly_crystallised": false, "strongest_bragg_peak_of_the_cations": 0.285, "closest_pair_across_without_hydrogen": {"atoms": "S–O", "angstrom": 3.01}, "hydrogens_on_no_anion": 0, "oxygens_with_two_or_more_hydrogens": 0, "quench_ps": 14.7, "structure_from_learned_potential": {"lattice_angstrom": [[11.0, 0.0, 0.0], [-5.5, 9.526, 0.0], [0.0, 0.0, 24.81]], "sites_fractional": [["Mo", 0.1518, 0.6481, 0.0657], ["S", 0.8182, 0.3147, 0.0029], ["S", 0.8174, 0.3138, 0.1272], ["Mo", 0.3165, 0.9803, 0.0663], ["S", 0.9855, 0.6494, 0.0034], ["S", 0.9854, 0.648, 0.1288], ["Mo", 0.1519, 0.1478, 0.0662], ["S", 0.8194, 0.8149, 0.0034], ["S", 0.8184, 0.8156, 0.1288], ["Mo", 0.319, 0.4811, 0.0656], ["S", 0.9862, 0.1478, 0.003], ["S", 0.9846, 0.1481, 0.1281], ["Mo", 0.4847, 0.8141, 0.0655], ["S", 0.1529, 0.4821, 0.0029], ["S", 0.1534, 0.4822, 0.128], ["Mo", 0.4846, 0.3141, 0.0663], ["S", 0.1514, 0.9815, 0.0037], ["S", 0.1513, 0.9823, 0.1294], ["Mo", 0.6521, 0.6481, 0.066], ["S", 0.3185, 0.3137, 0.0034], ["S", 0.3185, 0.3153, 0.129], ["Mo", 0.8188, 0.9813, 0.0656], ["S", 0.4855, 0.6476, 0.0028], ["S", 0.4851, 0.6479, 0.128], ["Mo", 0.6513, 0.146, 0.0653], ["S", 0.3177, 0.8148, 0.0031], ["S", 0.3174, 0.8144, 0.1279], ["Mo", 0.8187, 0.4822, 0.0657], ["S", 0.4831, 0.1456, 0.0042], ["S", 0.486, 0.1473, 0.1279], ["Mo", 0.9855, 0.8154, 0.0664], ["S", 0.6507, 0.4807, 0.0037], ["S", 0.6526, 0.4816, 0.1286], ["Mo", 0.9862, 0.3147, 0.0653], ["S", 0.6521, 0.9806, 0.0027], ["S", 0.652, 0.9806, 0.1282], ["O", 0.4467, 0.5755, 0.4442], ["Ti", 0.504, 0.2622, 0.5568], ["O", 0.5615, 0.4676, 0.577], ["O", 0.0745, 0.2063, 0.59], ["Ti", 0.654, 0.5531, 0.6856], ["O", 0.8417, 0.3581, 0.7865], ["O", 0.1182, 0.3343, 0.7393], ["O", 0.4385, 0.7624, 0.2318], ["Y", 0.1363, 0.0465, 0.5488], ["Ti", 0.1015, 0.5474, 0.3932], ["Y", 0.3564, 0.683, 0.497], ["Y", 0.7674, 0.5178, 0.7959], ["O", 0.5972, 0.5841, 0.3538], ["Ti", 0.5406, 0.8739, 0.2884], ["O", 0.8264, 0.6215, 0.6444], ["O", 0.4708, 0.7984, 0.6563], ["O", 0.5411, 0.0917, 0.6827], ["Y", 0.5643, 0.1832, 0.315], ["O", 0.4046, 0.1562, 0.2502], ["O", 0.1277, 0.5269, 0.3195], ["Y", 0.8645, 0.0263, 0.3152], ["O", 0.9765, 0.7183, 0.7856], ["Y", 0.3248, 0.3461, 0.7542], ["Y", 0.0306, 0.1883, 0.4239], ["O", 0.1525, 0.0925, 0.4635], ["O", 0.4023, 0.2252, 0.3555], ["O", 0.8966, 0.9437, 0.5502], ["O", 0.7408, 0.5014, 0.8815], ["O", 0.7257, 0.3293, 0.4834], ["O", 0.5431, 0.0932, 0.3965], ["Y", 0.5258, 0.0109, 0.5927], ["Y", 0.3862, 0.146, 0.4363], ["O", 0.3421, 0.1461, 0.59], ["Y", 0.9733, 0.7873, 0.7012], ["Y", 0.4453, 0.5909, 0.6156], ["O", 0.6843, 0.4091, 0.7102], ["Ti", 0.0233, 0.4394, 0.7516], ["Ti", 0.4111, 0.8875, 0.3902], ["O", 0.4994, 0.7737, 0.3545], ["O", 0.065, 0.0414, 0.3543], ["O", 0.6659, 0.7121, 0.6387], ["O", 0.957, 0.4883, 0.4435], ["Ti", 0.0724, 0.3342, 0.2883], ["O", 0.9611, 0.2471, 0.3446], ["O", 0.2609, 0.3783, 0.2998], ["Y", 0.2393, 0.1702, 0.2962], ["O", 0.9312, 0.3347, 0.5809], ["O", 0.0371, 0.1663, 0.2583], ["O", 0.2548, 0.8756, 0.7266], ["O", 0.2694, 0.2112, 0.8341], ["O", 0.9662, 0.3877, 0.2396], ["O", 0.1496, 0.5685, 0.797], ["O", 0.077, 0.8302, 0.5091], ["O", 0.8654, 0.281, 0.6942], ["O", 0.1618, 0.4174, 0.4131], ["O", 0.2704, 0.6888, 0.4135], ["Ti", 0.3937, 0.0693, 0.7218], ["O", 0.4587, 0.4862, 0.6913], ["O", 0.0036, 0.6534, 0.3679], ["O", 0.5389, 0.2434, 0.8949], ["O", 0.5181, 0.4054, 0.8081], ["O", 0.694, 0.8231, 0.2829], ["O", 0.8403, 0.754, 0.4065], ["O", 0.6793, 0.0115, 0.5389], ["O", 0.639, 0.255, 0.5974], ["O", 0.6794, 0.0586, 0.2874], ["O", 0.9341, 0.9611, 0.6974], ["O", 0.8022, 0.0092, 0.4071], ["O", 0.2087, 0.507, 0.6327], ["Y", 0.6809, 0.1019, 0.4606], ["O", 0.6865, 0.5921, 0.4815], ["O", 0.5518, 0.6926, 0.5378], ["Y", 0.6595, 0.7739, 0.4205], ["Y", 0.0576, 0.878, 0.4107], ["Y", 0.7707, 0.6921, 0.5643], ["O", 0.0339, 0.5637, 0.6986], ["Ti", 0.4169, 0.1611, 0.842], ["Ti", 0.5023, 0.5063, 0.5028], ["Y", 0.9927, 0.1734, 0.6767], ["O", 0.306, 0.7927, 0.5681], ["O", 0.1236, 0.5506, 0.5279], ["Ti", 0.1345, 0.4083, 0.5725], ["Ti", 0.8974, 0.4055, 0.5108], ["O", 0.534, 0.5241, 0.2381], ["Y", 0.3629, 0.538, 0.3624], ["O", 0.7464, 0.3969, 0.3347], ["O", 0.5143, 0.8731, 0.451], ["O", 0.3013, 0.1626, 0.7152], ["O", 0.7185, 0.0488, 0.7529], ["O", 0.7882, 0.0503, 0.6319], ["Y", 0.1794, 0.7766, 0.8072], ["Y", 0.2444, 0.722, 0.6599], ["O", 0.274, 0.9234, 0.4129], ["Ti", 0.0997, 0.7165, 0.5533], ["Y", 0.7818, 0.5288, 0.4091], ["Ti", 0.7087, 0.1976, 0.7399], ["Ti", 0.6685, 0.6432, 0.2854], ["Ti", 0.8592, 0.0878, 0.5616], ["O", 0.8314, 0.6594, 0.267], ["O", 0.0977, 0.7899, 0.6202], ["Y", 0.8313, 0.4222, 0.6375], ["O", 0.3074, 0.4629, 0.5412], ["O", 0.485, 0.1031, 0.5138], ["O", 0.7332, 0.6751, 0.7398], ["O", 0.5162, 0.1513, 0.7801], ["Y", 0.6936, 0.8781, 0.6926], ["Y", 0.9291, 0.5422, 0.2901], ["O", 0.3036, 0.9786, 0.8514], ["O", 0.9145, 0.2185, 0.493], ["O", 0.9033, 0.5597, 0.5531], ["O", 0.4409, 0.3204, 0.4909], ["O", 0.4137, 0.9281, 0.3157], ["H", 0.4347, 0.4893, 0.242], ["H", 0.4097, 0.1366, 0.2127], ["H", 0.913, 0.3241, 0.2109], ["H", 0.3493, 0.751, 0.2215], ["H", 0.5172, 0.4421, 0.8435], ["H", 0.6207, 0.3437, 0.8937], ["H", 0.1783, 0.1341, 0.8431], ["H", 0.7992, 0.5403, 0.9126]]}, "structure_after_r2scan": {"lattice_angstrom": [[11.0, 0.0, 0.0], [-5.5, 9.526, 0.0], [0.0, 0.0, 24.81]], "sites_fractional": [["Mo", 0.1002, 0.5686, 0.0661], ["S", 0.7671, 0.2366, 0.0034], ["S", 0.767, 0.2351, 0.1293], ["Mo", 0.2662, 0.9019, 0.0663], ["S", 0.9328, 0.5693, 0.0039], ["S", 0.9341, 0.5695, 0.1297], ["Mo", 0.1005, 0.0694, 0.0665], ["S", 0.7667, 0.7349, 0.0037], ["S", 0.7668, 0.7367, 0.13], ["Mo", 0.2678, 0.4027, 0.0658], ["S", 0.9343, 0.0694, 0.0033], ["S", 0.9333, 0.0689, 0.1293], ["Mo", 0.4339, 0.7361, 0.0661], ["S", 0.1005, 0.4022, 0.003], ["S", 0.1021, 0.4025, 0.1286], ["Mo", 0.4341, 0.2359, 0.0667], ["S", 0.0995, 0.9022, 0.0036], ["S", 0.1004, 0.9031, 0.1297], ["Mo", 0.6002, 0.5694, 0.0673], ["S", 0.2679, 0.2354, 0.0033], ["S", 0.2673, 0.2365, 0.1295], ["Mo", 0.7673, 0.9026, 0.0661], ["S", 0.435, 0.5696, 0.0033], ["S", 0.4325, 0.5698, 0.1292], ["Mo", 0.6007, 0.0688, 0.066], ["S", 0.2666, 0.7358, 0.0031], ["S", 0.2663, 0.7349, 0.1288], ["Mo", 0.7665, 0.4025, 0.0669], ["S", 0.4332, 0.0688, 0.0035], ["S", 0.4338, 0.0677, 0.1288], ["Mo", 0.9333, 0.7362, 0.0669], ["S", 0.6001, 0.4035, 0.0046], ["S", 0.6002, 0.4024, 0.1302], ["Mo", 0.9341, 0.2358, 0.0662], ["S", 0.6007, 0.9026, 0.003], ["S", 0.6011, 0.9025, 0.1288], ["O", 0.4621, 0.6015, 0.4438], ["Ti", 0.5146, 0.2862, 0.5578], ["O", 0.5755, 0.4921, 0.5765], ["O", 0.0861, 0.2281, 0.5903], ["Ti", 0.6702, 0.5774, 0.6862], ["O", 0.8631, 0.3843, 0.7857], ["O", 0.1321, 0.3571, 0.7377], ["O", 0.4394, 0.7773, 0.2336], ["Y", 0.15, 0.0689, 0.5486], ["Ti", 0.117, 0.5737, 0.3918], ["Y", 0.3727, 0.7086, 0.4968], ["Y", 0.785, 0.5403, 0.7957], ["O", 0.6136, 0.612, 0.3534], ["Ti", 0.5538, 0.8976, 0.2877], ["O", 0.8412, 0.6456, 0.6441], ["O", 0.4868, 0.8196, 0.6573], ["O", 0.5602, 0.1173, 0.6831], ["Y", 0.579, 0.2067, 0.3149], ["O", 0.4201, 0.1787, 0.2496], ["O", 0.1435, 0.5521, 0.3174], ["Y", 0.8803, 0.0511, 0.3132], ["O", 0.9926, 0.7378, 0.7851], ["Y", 0.3391, 0.3721, 0.7548], ["Y", 0.0484, 0.2126, 0.4223], ["O", 0.1694, 0.1166, 0.463], ["O", 0.4166, 0.2482, 0.3555], ["O", 0.9107, 0.9668, 0.5498], ["O", 0.7506, 0.5168, 0.8816], ["O", 0.7443, 0.3523, 0.4805], ["O", 0.5589, 0.1176, 0.3962], ["Y", 0.5482, 0.0394, 0.5926], ["Y", 0.404, 0.1705, 0.437], ["O", 0.3526, 0.1747, 0.5912], ["Y", 0.9897, 0.8089, 0.7004], ["Y", 0.4596, 0.6123, 0.616], ["O", 0.7037, 0.4351, 0.7104], ["Ti", 0.042, 0.4665, 0.7499], ["Ti", 0.4279, 0.9123, 0.39], ["O", 0.5181, 0.8017, 0.3543], ["O", 0.0807, 0.0678, 0.3536], ["O", 0.6802, 0.7334, 0.6385], ["O", 0.9767, 0.5197, 0.4436], ["Ti", 0.0878, 0.3592, 0.2868], ["O", 0.9773, 0.2714, 0.3428], ["O", 0.2777, 0.4048, 0.2987], ["Y", 0.2559, 0.1966, 0.2958], ["O", 0.9457, 0.3586, 0.5798], ["O", 0.0533, 0.1912, 0.2567], ["O", 0.2737, 0.8994, 0.7268], ["O", 0.2871, 0.244, 0.8355], ["O", 0.9697, 0.4045, 0.2394], ["O", 0.1732, 0.5963, 0.7938], ["O", 0.0927, 0.855, 0.5088], ["O", 0.8823, 0.3085, 0.6923], ["O", 0.1766, 0.4415, 0.4108], ["O", 0.2879, 0.712, 0.4118], ["Ti", 0.4148, 0.093, 0.7241], ["O", 0.4747, 0.5104, 0.6922], ["O", 0.02, 0.6772, 0.3665], ["O", 0.5475, 0.2578, 0.8975], ["O", 0.5348, 0.4239, 0.8083], ["O", 0.7079, 0.8475, 0.2813], ["O", 0.8585, 0.78, 0.4057], ["O", 0.6971, 0.039, 0.5369], ["O", 0.6533, 0.2806, 0.597], ["O", 0.6933, 0.0824, 0.2855], ["O", 0.9477, 0.9804, 0.6945], ["O", 0.8187, 0.0349, 0.4056], ["O", 0.2246, 0.532, 0.6321], ["Y", 0.7014, 0.126, 0.4582], ["O", 0.7026, 0.6185, 0.4809], ["O", 0.5651, 0.7155, 0.538], ["Y", 0.6767, 0.7976, 0.4196], ["Y", 0.0753, 0.905, 0.4101], ["Y", 0.7856, 0.716, 0.564], ["O", 0.0492, 0.5903, 0.6971], ["Ti", 0.4339, 0.1904, 0.8407], ["Ti", 0.5179, 0.5318, 0.5025], ["Y", 0.002, 0.1938, 0.6769], ["O", 0.3231, 0.8176, 0.5686], ["O", 0.14, 0.5757, 0.5281], ["Ti", 0.1498, 0.4324, 0.572], ["Ti", 0.9143, 0.4296, 0.5097], ["O", 0.5503, 0.5443, 0.2388], ["Y", 0.3775, 0.5651, 0.3619], ["O", 0.7615, 0.4208, 0.3354], ["O", 0.5311, 0.8979, 0.4506], ["O", 0.3247, 0.1891, 0.7196], ["O", 0.747, 0.0778, 0.7503], ["O", 0.799, 0.0729, 0.6308], ["Y", 0.1961, 0.8004, 0.8072], ["Y", 0.2619, 0.748, 0.6592], ["O", 0.2906, 0.9471, 0.4131], ["Ti", 0.1152, 0.7408, 0.553], ["Y", 0.7993, 0.5549, 0.4091], ["Ti", 0.7296, 0.2234, 0.739], ["Ti", 0.6852, 0.6689, 0.2853], ["Ti", 0.8758, 0.1125, 0.5609], ["O", 0.8497, 0.6867, 0.2682], ["O", 0.1126, 0.8147, 0.6196], ["Y", 0.8471, 0.4478, 0.6362], ["O", 0.3216, 0.4852, 0.5407], ["O", 0.497, 0.1281, 0.5154], ["O", 0.7501, 0.6982, 0.7403], ["O", 0.5401, 0.177, 0.7813], ["Y", 0.7076, 0.8987, 0.6921], ["Y", 0.9424, 0.5642, 0.2896], ["O", 0.3164, 0.0082, 0.8465], ["O", 0.934, 0.2448, 0.4918], ["O", 0.9189, 0.5849, 0.5526], ["O", 0.4579, 0.3457, 0.4908], ["O", 0.4283, 0.9522, 0.3153], ["H", 0.451, 0.5051, 0.2459], ["H", 0.4173, 0.1357, 0.2155], ["H", 0.9044, 0.3274, 0.2171], ["H", 0.3415, 0.7504, 0.2346], ["H", 0.5347, 0.4618, 0.8436], ["H", 0.6301, 0.3575, 0.8954], ["H", 0.1954, 0.1692, 0.8455], ["H", 0.8104, 0.5543, 0.9126]]}, "definitions": "The barrier for holes is the channel's valence edge less the insulator's, and that for electrons is the insulator's conduction edge less the channel's. By our own rule, the glass's valence edge passes over one filled level for every 20 anions, which in oxides usually puts it 0.2 to 0.7 eV under the highest, and with nitrogen can put it further. Its conduction edge passes over up to as many empty levels that are spread over fewer than ten atoms.", "run_times": ["r²SCAN and HSE06 on the channel in our DFT code, 2 runs (3 to 12 atoms): 8 to 30 s each on 16 vCPUs (AMD EPYC, Intel Xeon).", "melt, quench and vibrations of the glass with PET-MAD, 6 runs (100 atoms): 2,021 to 2,573 s each on 4 vCPUs (AMD EPYC).", "r²SCAN relaxation of the glass in our DFT code, 6 runs (100 atoms): 117 to 569 s each on 16 vCPUs (AMD EPYC, Intel Xeon).", "levels of the glass in our DFT code, once with HSE06 and twice with dielectric-dependent PBE0, 6 runs (100 atoms): 233 to 410 s each on 16 vCPUs (AMD EPYC, Intel Xeon).", "melt and quench of the film with PET-MAD, 16 runs (120 atoms): 960 to 2,424 s each on 4 vCPUs (AMD EPYC, Intel Xeon).", "relaxation of the sheet on the film with PET-MAD and D3, 16 runs (156 atoms): 257 to 1,316 s each on 4 vCPUs (AMD EPYC, Intel Xeon).", "r²SCAN+rVV10 relaxation of the stack in our DFT code, 15 runs (156 atoms): 80 to 132 s each on 16 vCPUs (AMD EPYC, Intel Xeon).", "r²SCAN+rVV10 relaxation of the stack in our DFT code, with no result as it stopped with an error, 2 runs: 105 to 126 s each on 16 vCPUs (AMD EPYC)."]}